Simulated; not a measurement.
{"formula": "ZnRhTeO6", "space_group": "P-31c", "property": "magnetic ordering temperature, exchange couplings and magnons", "method": {"name": "r²SCAN linear response, with a classical Monte Carlo", "program": "The DFT code and UppASD 6.0.2"}, "notes": ["These values belong to the calculated collinear order, which may well not be the real one, and another order would have others.", "The spins are turned slightly, with all the electrons free to relax, and the energy is mapped on E = −Σ J e·e over pairs of unit vectors, so a positive J favours parallel spins.", "The Curie–Weiss temperature is much rougher than an ordering temperature, and can have the wrong sign where couplings compete.", "A coupling's neighbours are the number of such pairs that an atom of its first site has, on average.", "The values leave out spin–orbit coupling.", "The remaining notes are on the crystal's structure and ground state.", "Without a U, r²SCAN can turn an insulating oxide or halide with moments into a metal.", "The magnetic orders were compared without spin–orbit coupling, which is strong on Rh, and can change which is lowest.", "r²SCAN can give a metal moments that are too large, or that the real one lacks, and can choose the wrong order."], "caution": "Some of these results are doubtful; see the notes after them.", "values": {"curie_temperature_K": 158, "mean_field_temperature_K": 227, "curie_weiss_temperature_K": 227, "model_keeps_the_order": true, "magnon_bandwidth_meV": 172, "spin_wave_stiffness_meV_Å2": 343, "exchange_stiffness_pJ_per_m": 1.4, "mean_spins_with_what_they_induce_μB": {"Rh": 1.0}, "chief_couplings": [{"pair": "Rh–Rh", "distance_Å": 5.11, "neighbours": 6, "J_meV": 8.7}, {"pair": "Rh–Rh", "distance_Å": 5.32, "neighbours": 6, "J_meV": 2.0}, {"pair": "Rh–Rh", "distance_Å": 7.37, "neighbours": 6, "J_meV": -0.2}, {"pair": "Rh–Rh", "distance_Å": 8.97, "neighbours": 12, "J_meV": -0.15}]}, "structure": {"cell": {"a": 5.108, "c": 8.853}, "sites": [["Zn", "2b", 0, 0, 0], ["Rh", "2c", "1/3", "2/3", 0.25], ["Te", "2d", "2/3", "1/3", 0.25], ["O", "12i", 0.006, 0.3525, 0.6319]], "relaxed_in": "r²SCAN", "starting_structure": "a calculated one from the Alexandria database"}, "ground_state": {"method": "r²SCAN", "program": "dft", "energy_above_hull_meV_per_atom": 60, "magnetic_order": "ferromagnetic"}, "notes_on_the_results": {"notes": ["An oxide or a halide without a gap is often a false metal, whose couplings can be far from the real crystal's.", "In this calculation it is a metal.", "All of one atom's couplings add up to: Rh +58.8 meV. The model fades them out between 12 and 24 Å, and each sum is of the faded ones, though the chief couplings are given whole.", "In the model this order is stable against every small turn, so no spiral, canting or other order lies lower.", "Moments this small change their size as they turn, which the model leaves out, so the temperatures may be wrong by a factor of two or more.", "The magnons are from linear spin-wave theory without anisotropy. Their stiffness is the geometric mean of three principal values that run from 130 to 550 meV Å². The higher magnons would be broadened by the electrons' spin flips. The model holds these small moments at a fixed size, so its magnons may be far off.", "The response is on a k-mesh of 500 points, with a smearing of 0.1 eV.", "A metal's distant couplings converge slowly. In our test on 142 metals of up to 16 atoms, by the force theorem, a k-mesh 1.5 times as fine, with the couplings faded out by 36 Å, changed the mean-field temperature by a median 1%. It changed those stiffnesses and magnon speeds that we would give as values by a median 3%, and one in ten by over 14%, and it reversed the order's stability against small turns in 9 of the metals."]}, "run_times": {"this_property": ["r²SCAN single point (18 atoms, 75 k-points, spin-polarised, light settings): 19 s on 4 vCPUs (AMD EPYC).", "r²SCAN single point with exchange couplings (18 atoms, 500 k-points, spin-polarised): 3.5 min on 16 vCPUs (Intel Xeon).", "UppASD, classical Heisenberg Monte Carlo temperature scan with the model's ground state and spin waves (2 spins and 586 couplings per cell, supercells of some thousands of spins): 2.7 min on 2 vCPUs (AMD EPYC).", "Together these used 63 vCPU-minutes."]}}